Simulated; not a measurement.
{"formula": "MgTi2O5", "space_group": "Cmc2_1", "property": "Seebeck coefficient against doping and temperature", "of": {"carriers": "electrons"}, "method": {"name": "Boltzmann equation at a constant relaxation time, on HSE06's bands with spin–orbit coupling, as our own script fitted them to its levels and r²SCAN's", "program": "The DFT code and BoltzTraP2 26.3.1", "known_error": "In our only tests with gaps over 1 eV in r²SCAN, on three oxides and TiCoSb, whose gaps reach 2.2 eV, it fell short of all 14 measured coefficients, typically by a third. Our checks add no k-points between the lines that a note describes, so a value can occasionally be off by several times what they show, above all where many bands cross near an edge, as in a supercell."}, "notes": ["Each mass is that of one parabolic band with as many electrons and the same conductivity or Seebeck coefficient.", "While one sign of carrier conducts, the coefficient depends on how the relaxation time changes with energy, and not on its length. The second set of values has scattering in proportion to the density of states, which in doped crystals missed measurements by more, nearly always falling short, and sometimes had the wrong sign.", "Doping only moves the Fermi level in the static crystal's bands, which is crude at 10²¹ per cm³. Phonon drag and polarons are left out, and whether the crystal can be so doped or so heated isn't calculated.", "The remaining notes are on the crystal's structure and ground state.", "In a wide-gap oxide of Ti, V, Nb, Ta, Mo or W, the gap in r²SCAN is typically 0 to 15% below the measured edge of absorption, by our tests."], "caution": "Some of these results are doubtful; see the notes after them.", "values": {"net_doping_per_cm3": [1e+18, 1e+19, 1e+20, 1e+21], "seebeck_coefficient_microvolt_per_K": {"300 K": [-673, -475, -278, -95], "600 K": [-744, -546, -348, -157], "900 K": [-786, -588, -390, -196]}, "seebeck_coefficient_with_scattering_by_density_of_states_microvolt_per_K": {"300 K": [-650, -452, -258, -77], "600 K": [-711, -513, -314, -116], "900 K": [-744, -546, -347, -148]}, "seebeck_coefficient_by_axis_microvolt_per_K": {"a": {"300 K": [-672, -474, -277, -92], "600 K": [-739, -540, -342, -149], "900 K": [-778, -580, -381, -186]}, "b": {"300 K": [null, null, null, null], "600 K": [null, null, null, null], "900 K": [-933, -734, -535, -326]}, "c": {"300 K": [-676, -477, -281, -99], "600 K": [-751, -553, -355, -165], "900 K": [-795, -596, -398, -204]}}, "conductivity_over_relaxation_time_1e18_per_ohm_m_s": {"300 K": [0.013, 0.13, 1.3, 12], "600 K": [0.012, 0.12, 1.1, 11], "900 K": [0.0095, 0.095, 0.94, 8.7]}, "conductivity_over_relaxation_time_by_axis_1e18_per_ohm_m_s": {"a": {"300 K": [0.029, 0.29, 2.9, 27], "600 K": [0.025, 0.25, 2.5, 23], "900 K": [0.02, 0.2, 2.0, 18]}, "b": {"300 K": [null, null, null, null], "600 K": [null, null, null, null], "900 K": [0.00079, 0.0079, 0.08, 0.94]}, "c": {"300 K": [0.0095, 0.095, 0.94, 9.1], "600 K": [0.0087, 0.087, 0.87, 8.3], "900 K": [0.0074, 0.074, 0.74, 6.9]}}, "fermi_level_above_the_conduction_band_bottom_eV": {"300 K": [-0.14, -0.08, -0.02, 0.08], "600 K": [-0.33, -0.21, -0.09, 0.05], "900 K": [-0.55, -0.37, -0.19, 0.0]}, "conductivity_mass_in_electron_masses": {"300 K": [2.2, 2.2, 2.2, 2.3], "600 K": [2.4, 2.4, 2.5, 2.6], "900 K": [3.0, 3.0, 3.0, 3.3]}, "seebeck_mass_in_electron_masses": {"300 K": [4.0, 4.0, 4.0, 3.4], "600 K": [3.5, 3.5, 3.5, 3.3], "900 K": [3.2, 3.2, 3.2, 3.1]}, "highest_power_factor_over_relaxation_time_1e10_W_per_m_K2_s": {"300 K": 13, "600 K": 26, "900 K": 33}, "doping_at_that_power_factor_per_cm3": {"300 K": 4e+20, "600 K": 9e+20, "900 K": 1e+21}, "seebeck_coefficient_at_that_power_factor_microvolt_per_K": {"300 K": -164, "600 K": -169, "900 K": -196}, "gap_of_these_bands_eV": 4.49}, "structure": {"cell": {"a": 3.742, "b": 9.848, "c": 9.85}, "sites": [["Mg", "4a", 0, 0.1438, 0], ["Ti", "4a", 0, 0.1348, 0.3787], ["Ti", "4a", 0, 0.1852, 0.6824], ["O", "4a", 0, 0.043, 0.8141], ["O", "4a", 0, 0.0482, 0.5527], ["O", "4a", 0, 0.2539, 0.1974], ["O", "4a", 0, 0.2935, 0.5129], ["O", "4a", 0, 0.3186, 0.8549]], "relaxed_in": "r²SCAN", "starting_structure": "a calculated one from the Materials Project"}, "ground_state": {"method": "r²SCAN", "program": "dft", "energy_above_hull_meV_per_atom": 23, "magnetic_order": "none"}, "notes_on_the_results": {"notes": ["The bands are r²SCAN's, corrected by a fit to HSE06's own levels at 41 k-points. Near the edges the fit misses a point that is left out of it by about 3 meV, on average.", "The bands have a gap of 4.49 eV, against a gap of 3.26 eV in r²SCAN with spin–orbit coupling.", "Within 0.3 eV of their bottom, the conduction bands have minima at Γ (one valley), at the zone-boundary point k = (0, 0, 0.5) (one valley, in one spin–orbit branch, 0.13 eV higher) and at the zone-boundary point k = (0.5, 0.5, 0) (2 valleys, 0.17 eV higher). Here k is in the reciprocal axes of the conventional cell. Valleys with a barrier of under 15 meV between them count as one. Where the coupling parts the spins, a valley that is named for a point may lie beside it. Where two bands cross, the interpolation can make the crossing look like a valley.", "The sums count the calculated bands' states within 1.2 eV of the band edges, with BoltzTraP2's limit on the Fermi function's argument (fd._FD_XMAX) set to 60. For the second set, our script finds the mean squared velocity at each energy in bins of 0.005 meV, on up to eight randomly shifted k-meshes.", "BoltzTraP2 interpolated the bands from 497 k-points that symmetry leaves distinct, and misses further points near the edges by about 1 meV. The crystal's lattice planes lie up to 9.9 Å apart, so each k-point near a band edge was put on a line of 12 across the zone, at right angles to those planes. As a check, the sums were repeated with lines of half as many, and with a Fourier series that is smoother from one line to the next, each time with other random shifts. That changes the given tables of Seebeck coefficients and conductivities by 5% or less, with a coefficient's size taken as at least 86 μV/K and at most 500. Any that it changes by over 5%, or doesn't give, is null, as is an axis's coefficient wherever its conductivity is. So is any mass or power factor that rests on one, or itself changes by over 10%, or whose best doping isn't settled. The values along an axis are null wherever it conducts under 2% as well as the best, since the fit's errors of a few meV can exceed the bands' own dispersion along it.", "The values without an axis are for grains of all orientations side by side. It can conduct under 5% as well along b as it does at best, so the coefficient there is of little use.", "The highest power factor is sought among the dopings of 10¹⁷ to 10²¹ per cm³ that give the coefficient the carriers' own sign, and leave the Fermi level within 0.5 eV of the gap. At 900 K it is still rising at one of those limits.", "The remaining notes are on the crystal's structure and ground state.", "The crystal lies 23 meV per atom above another structure of this formula, one from the Materials Project in space group Cmcm."]}, "run_times": {"this_property": ["r²SCAN+SOC single point with band energies, 4 runs (16 atoms, 48 k-points): from 12 s (bands at 11 k-points) to 32 s (bands at 79 k-points) on 16 vCPUs (AMD EPYC), summing to 99 s.", "Gaussian-process model of a hybrid's correction to the bands, 3 runs: 2 s each on 4 vCPUs (AMD EPYC), summing to 6 s.", "HSE06+SOC single point with band energies, 2 runs (16 atoms, 24 k-points, light settings): 2.3 min (bands at 12 k-points) and 2.6 min (bands at 18 k-points) on 16 vCPUs (AMD EPYC).", "r²SCAN+SOC single point with band energies, 4 runs (16 atoms, 48 k-points): from 58 s (bands at 81 k-points) to 3.6 min (bands at 82 k-points) on 16 vCPUs (Intel Xeon), summing to 7.1 min.", "BoltzTraP2, band interpolation and Boltzmann transport, 3 runs (16 atoms, 34 bands): from 62 s (256 irreducible k-points) to 75 s (497 irreducible k-points) on 4 vCPUs (AMD EPYC), summing to 3.5 min.", "BoltzTraP2, band interpolation and search for valleys (16 atoms, 34 bands, 178 irreducible k-points): 4 s on 4 vCPUs (AMD EPYC).", "Together these used 3.9 vCPU-hours."]}}